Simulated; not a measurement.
{"material": "amorphous SiO₂/largely crystalline HfO₂ with an oxide layer of 75% La and 25% Li", "family": "dipole layers between amorphous silica and largely crystalline hafnia", "design": {"dopant": "La", "codopant": "Li", "share": 25}, "added_cations_1e14_per_cm2": {"La": 5.44, "Li": 1.81}, "method": "Learned potentials made this structure. NEP89 quenched the two films, and PET-MAD relaxed them, and then, with every mass set to 25 u, melted the middle of the stack at 5000 K, held it at 3200 K for 4.5 ps, cooled it to 1400 K in 9 ps and then to 100 K, and relaxed it. r²SCAN at 500 eV (PAW, Γ point, dipole correction) then relaxed it for up to 12 steps, towards 0.12 eV/Å. Atoms tagged 0 stayed where the potentials put them, and those tagged 2 moved as one body. The undoped stacks' and crystalline oxides' values were calculated beforehand in the DFT code, with the same PAW files. A threshold shift is the vacuum step of a blank, which is the same stack with a layer of HfO₂, less this stack's.", "check_against_measurements": "This method missed its check: for six elements, differences between mean shifts were 0.32 V off, where 0.25 was allowed and predicting no change gives 0.44. That supports a large change's direction, and not its size. The other quantities are unchecked. No measured shift was compared for Li.", "limits": "There is no silicon channel, gate metal or fixed charge, and the layer was put at the interface by hand. The potentials have no explicit long-range electrostatics. PET-MAD's energies favour large dipoles more than r²SCAN's do, so it probably exaggerates differences between layers. The slab's free faces can set its gap. The melt's height is fixed by an assumed volume for each oxide, which the added thickness mostly repeats.", "note": "This is one small glass. Its step scatters from glass to glass by 0.6 to 1.2 V, depending on the layer, so only the mean of many is a prediction. A state's shares are as the DFT code divides it among the atoms, and another division would give other shares.", "zero_of_the_shifts": "The blank only adds HfO₂ to HfO₂, which should shift nothing, yet its vacuum step lies 0.26 ± 0.05 V from that of the stack with no layer, for an unknown cause. So the zero of these shifts is unsure by about that much, and those from the blank were mostly more negative than the measured ones.", "threshold_shift_of_all_cells_V": {"mean": -0.738, "standard_error": 0.068, "cells": 127, "mean_from_the_stack_with_no_layer": -0.471}, "r2SCAN": {"vacuum_step_hafnia_less_silica_eV": -0.769, "slab_gap_eV": 4.175, "highest_filled_state_shares": {"Si": 0.0, "O": 0.96, "Hf": 0.04, "La": 0.0, "Li": 0.0}, "lowest_empty_state_shares": {"Si": 0.02, "O": 0.33, "Hf": 0.08, "La": 0.58, "Li": 0.0}, "threshold_shift_V": -0.623, "largest_force_left_eV_per_angstrom": 0.104, "dopants": {"La": {"effective_coordination_number": 5.65, "oxygen_bond_angstrom": 2.432, "share_of_its_oxygens_on_Si": 0.42, "share_of_its_oxygens_on_Hf": 0.65}, "Li": {"effective_coordination_number": 3.91, "oxygen_bond_angstrom": 2.027, "share_of_its_oxygens_on_Si": 0.88, "share_of_its_oxygens_on_Hf": 0.38}}, "Si_O_Si_bridges": 42, "oxygens_on_one_Si": 12, "O_O_bonds": 0}, "structure_from_the_learned_potentials": {"cell_angstrom": [10.5, 10.5, 29.0], "elements": "Si O O O O O O O O O Si Si O Si O O O O O Si O O Si Si Si O O Si O O O O O Si Si Si Si O O O Si O Si O O Si O Si O O O O O O O Si Si O O Si O Si Si O O Si O O O O O Si Hf Hf O Hf Hf O O O Hf O Hf O O O O O O O O O O O Hf Hf O O O O O O O O O O O Hf O O O Hf O Hf Hf O Hf O O Hf O Hf Hf O O Hf O O Hf O O Hf Hf O Hf O O O Hf O Hf O O Hf La La O Li Li O O La O La O O La O O O La O", "tags": "010010000000111110100001100110100011110101010110101010110010011000011110111212122212222222211122112221121221121212111212122211122111212111121221111111111111111111", "positions_angstrom": [[1.001, 0.464, 6.4], [2.809, 8.38, 12.165], [0.733, 9.462, 5.774], [10.414, 1.648, 6.059], [5.094, 7.353, 14.479], [9.079, 9.995, 8.738], [3.467, 5.588, 7.613], [7.79, 6.24, 5.412], [2.524, 7.428, 5.787], [0.857, 7.606, 7.725], [3.625, 1.691, 6.864], [9.263, 5.832, 5.995], [2.49, 1.499, 15.769], [6.642, 7.641, 14.056], [9.221, 1.797, 12.539], [9.711, 0.224, 14.792], [9.377, 5.769, 12.157], [1.061, 4.887, 7.962], [6.841, 4.26, 13.629], [0.24, 6.236, 8.355], [2.949, 3.075, 7.351], [9.174, 3.035, 8.092], [0.988, 7.881, 6.123], [9.423, 1.692, 14.171], [2.992, 4.52, 11.445], [4.939, 6.402, 5.464], [7.831, 2.153, 6.034], [3.878, 9.439, 11.66], [10.462, 6.183, 9.954], [4.55, 7.909, 7.545], [4.82, 1.708, 10.428], [6.599, 3.22, 8.092], [0.977, 0.293, 8.006], [2.572, 4.368, 8.225], [9.547, 2.157, 10.987], [0.097, 10.277, 9.315], [9.495, 5.074, 10.736], [7.529, 9.0, 10.601], [10.41, 6.859, 5.403], [6.983, 7.131, 12.503], [3.802, 6.824, 6.58], [8.048, 2.3, 10.308], [9.294, 2.764, 6.468], [8.144, 4.806, 9.845], [5.089, 1.95, 6.196], [6.411, 7.993, 11.238], [2.918, 4.363, 9.813], [7.906, 3.385, 9.069], [3.617, 0.396, 12.373], [3.947, 0.714, 8.098], [7.12, 9.172, 14.216], [9.305, 6.053, 7.619], [0.579, 9.083, 10.255], [6.349, 5.993, 7.574], [2.002, 5.58, 12.102], [4.081, 1.862, 11.882], [7.565, 9.588, 9.068], [6.233, 4.165, 5.638], [4.451, 4.34, 14.73], [6.339, 5.727, 5.968], [6.504, 0.295, 8.842], [4.916, 0.478, 9.343], [5.261, 4.135, 13.33], [2.498, 0.951, 5.953], [7.126, 8.416, 8.049], [6.422, 2.822, 6.505], [9.533, 4.225, 5.743], [10.232, 3.631, 10.906], [5.785, 7.207, 9.933], [2.853, 2.932, 11.931], [4.17, 9.723, 10.069], [5.906, 7.376, 8.28], [1.714, 1.938, 19.711], [8.717, 0.131, 19.381], [9.351, 7.032, 17.251], [8.773, 7.047, 23.169], [5.243, 5.047, 18.949], [1.77, 8.302, 21.584], [6.199, 6.928, 19.005], [1.773, 0.327, 21.779], [3.522, 9.714, 22.068], [5.272, 8.302, 21.586], [7.436, 7.022, 17.227], [0.025, 5.898, 23.592], [3.522, 3.091, 23.539], [8.772, 5.575, 21.782], [0.022, 8.337, 23.541], [5.271, 3.051, 21.583], [7.018, 3.09, 23.538], [7.022, 8.34, 23.544], [3.524, 0.651, 23.593], [2.523, 6.729, 15.342], [7.003, 4.422, 19.905], [6.809, 8.826, 16.955], [3.523, 4.462, 22.068], [0.022, 9.712, 22.07], [3.478, 4.767, 19.945], [2.023, 0.347, 18.506], [0.023, 3.089, 23.537], [7.021, 0.65, 23.597], [1.773, 3.052, 21.583], [8.389, 3.674, 17.414], [10.098, 1.719, 19.266], [3.523, 5.9, 23.595], [5.997, 5.518, 16.959], [8.772, 8.302, 21.586], [5.274, 0.326, 21.778], [1.671, 8.904, 19.139], [5.269, 3.11, 18.267], [5.271, 5.576, 21.779], [3.528, 5.212, 17.488], [7.022, 9.713, 22.072], [3.491, 9.131, 19.993], [1.774, 7.047, 23.166], [5.329, 8.742, 19.284], [8.761, 0.097, 17.411], [0.697, 7.158, 16.38], [8.771, 0.326, 21.783], [7.07, 9.585, 19.97], [5.273, 1.798, 23.166], [0.842, 5.14, 16.831], [8.772, 1.798, 23.168], [5.272, 7.048, 23.168], [7.021, 5.901, 23.592], [5.143, 0.159, 18.549], [7.586, 10.354, 15.728], [1.197, 9.045, 17.006], [0.023, 0.65, 23.593], [1.774, 1.799, 23.166], [0.071, 4.379, 19.848], [1.851, 3.043, 18.101], [4.239, 6.646, 16.238], [7.021, 4.463, 22.068], [10.458, 9.615, 19.914], [0.023, 4.463, 22.067], [4.177, 8.181, 17.506], [7.493, 1.743, 19.58], [10.455, 7.004, 14.491], [1.734, 5.045, 18.737], [1.775, 5.577, 21.776], [8.748, 3.417, 19.316], [3.518, 8.341, 23.538], [8.772, 3.052, 21.584], [5.393, 1.756, 19.703], [6.48, 3.218, 16.182], [0.471, 0.892, 16.775], [10.398, 2.86, 14.73], [7.143, 2.344, 12.92], [3.498, 6.908, 13.305], [4.51, 4.912, 12.083], [1.48, 7.008, 18.581], [3.932, 10.45, 16.588], [5.34, 8.878, 12.075], [2.267, 3.756, 15.62], [3.541, 1.658, 20.262], [10.491, 1.102, 10.286], [9.144, 5.194, 14.362], [7.529, 6.745, 15.118], [5.933, 0.896, 16.007], [7.885, 1.869, 14.7], [0.648, 7.602, 12.039], [5.2, 2.499, 12.897]]}, "structure_after_r2SCAN": {"cell_angstrom": [10.5, 10.5, 29.0], "elements": "Si O O O O O O O O O Si Si O Si O O O O O Si O O Si Si Si O O Si O O O O O Si Si Si Si O O O Si O Si O O Si O Si O O O O O O O Si Si O O Si O Si Si O O Si O O O O O Si Hf Hf O Hf Hf O O O Hf O Hf O O O O O O O O O O O Hf Hf O O O O O O O O O O O Hf O O O Hf O Hf Hf O Hf O O Hf O Hf Hf O O Hf O O Hf O O Hf Hf O Hf O O O Hf O Hf O O Hf La La O Li Li O O La O La O O La O O O La O", "tags": "010010000000111110100001100110100011110101010110101010110010011000011110111212122212222222211122112221121221121212111212122211122111212111121221111111111111111111", "positions_angstrom": [[1.001, 0.464, 6.4], [2.811, 8.47, 12.197], [0.733, 9.462, 5.774], [10.414, 1.648, 6.059], [5.292, 7.388, 14.296], [9.079, 9.995, 8.738], [3.467, 5.588, 7.613], [7.79, 6.24, 5.412], [2.524, 7.428, 5.787], [0.857, 7.606, 7.725], [3.625, 1.691, 6.864], [9.263, 5.832, 5.995], [2.772, 1.375, 15.44], [6.855, 7.522, 13.866], [9.298, 1.831, 12.404], [9.909, 0.092, 14.463], [9.513, 5.598, 12.213], [1.061, 4.887, 7.962], [7.075, 4.186, 13.478], [0.24, 6.236, 8.355], [2.949, 3.075, 7.351], [9.174, 3.035, 8.092], [0.988, 7.881, 6.123], [9.634, 1.601, 13.974], [3.175, 4.504, 11.394], [4.939, 6.402, 5.464], [7.831, 2.153, 6.034], [3.933, 9.446, 11.663], [10.446, 6.181, 9.948], [4.55, 7.909, 7.545], [4.847, 1.73, 10.398], [6.599, 3.22, 8.092], [0.977, 0.293, 8.006], [2.572, 4.368, 8.225], [9.617, 2.153, 10.854], [0.11, 10.232, 9.293], [9.527, 5.032, 10.742], [7.522, 8.995, 10.583], [10.41, 6.859, 5.403], [7.055, 6.989, 12.314], [3.802, 6.824, 6.58], [8.08, 2.262, 10.26], [9.294, 2.764, 6.468], [8.143, 4.786, 9.879], [5.089, 1.95, 6.196], [6.426, 7.947, 11.175], [2.954, 4.299, 9.793], [7.906, 3.385, 9.069], [3.783, 0.402, 12.419], [3.947, 0.714, 8.098], [7.451, 9.015, 13.945], [9.305, 6.053, 7.619], [0.583, 9.028, 10.207], [6.349, 5.993, 7.574], [2.268, 5.604, 12.087], [4.214, 1.863, 11.893], [7.565, 9.588, 9.068], [6.233, 4.165, 5.638], [4.665, 4.464, 14.49], [6.339, 5.727, 5.968], [6.504, 0.295, 8.842], [4.925, 0.486, 9.334], [5.512, 4.148, 13.125], [2.498, 0.951, 5.953], [7.126, 8.416, 8.049], [6.422, 2.822, 6.505], [9.533, 4.225, 5.743], [10.313, 3.608, 10.717], [5.753, 7.184, 9.9], [2.999, 2.953, 12.002], [4.186, 9.741, 10.075], [5.906, 7.376, 8.28], [1.898, 1.875, 19.339], [8.892, 0.122, 19.02], [9.537, 6.91, 16.92], [8.921, 7.026, 22.752], [5.41, 4.977, 18.658], [1.918, 8.28, 21.167], [6.394, 6.868, 18.758], [1.921, 0.305, 21.362], [3.67, 9.692, 21.651], [5.42, 8.28, 21.169], [7.618, 6.921, 17.01], [0.174, 5.876, 23.175], [3.67, 3.069, 23.122], [8.921, 5.553, 21.366], [0.17, 8.316, 23.124], [5.419, 3.03, 21.166], [7.166, 3.068, 23.122], [7.17, 8.318, 23.127], [3.672, 0.629, 23.176], [2.702, 6.794, 15.018], [7.208, 4.41, 19.509], [7.008, 8.737, 16.713], [3.671, 4.441, 21.651], [0.17, 9.691, 21.654], [3.582, 4.727, 19.549], [2.174, 0.271, 18.206], [0.171, 3.068, 23.12], [7.17, 0.629, 23.18], [1.921, 3.031, 21.166], [8.554, 3.767, 16.974], [10.255, 1.695, 18.887], [3.671, 5.878, 23.178], [6.146, 5.428, 16.736], [8.92, 8.28, 21.169], [5.422, 0.305, 21.362], [1.85, 8.834, 18.803], [5.416, 3.043, 17.982], [5.419, 5.555, 21.363], [3.628, 5.039, 17.09], [7.17, 9.691, 21.656], [3.67, 9.077, 19.599], [1.922, 7.025, 22.749], [5.491, 8.678, 18.851], [8.987, -0.004, 17.072], [0.921, 7.148, 16.072], [8.92, 0.304, 21.367], [7.165, 9.667, 19.563], [5.421, 1.776, 22.75], [0.976, 5.067, 16.343], [8.92, 1.776, 22.751], [5.42, 7.026, 22.752], [7.169, 5.879, 23.176], [5.212, 0.081, 18.048], [7.795, 10.249, 15.436], [1.464, 9.016, 16.648], [0.171, 0.628, 23.176], [1.922, 1.778, 22.749], [0.204, 4.367, 19.431], [1.951, 2.952, 17.692], [4.41, 6.457, 15.891], [7.169, 4.442, 21.651], [10.61, 9.57, 19.517], [0.172, 4.442, 21.65], [4.379, 7.991, 17.179], [7.654, 1.748, 19.091], [10.556, 7.023, 14.276], [1.875, 4.962, 18.308], [1.923, 5.556, 21.359], [8.915, 3.403, 18.889], [3.666, 8.319, 23.121], [8.92, 3.03, 21.167], [5.548, 1.568, 19.29], [6.555, 3.088, 15.907], [0.698, 0.801, 16.464], [10.684, 2.698, 14.534], [7.367, 2.325, 12.79], [3.498, 6.941, 13.184], [4.767, 4.82, 11.826], [1.641, 6.935, 18.195], [4.123, 10.16, 16.001], [5.369, 8.808, 12.042], [2.481, 3.603, 15.249], [3.712, 1.605, 19.916], [10.568, 1.065, 10.241], [9.404, 5.032, 14.532], [7.673, 6.593, 14.926], [6.093, 0.733, 15.574], [8.147, 1.822, 14.61], [0.678, 7.563, 12.029], [5.386, 2.479, 12.851]]}, "run_times": ["melt and quench of 2 cells with the learned potential PET-MAD, 64 runs (162 atoms): 2,010 to 5,324 s each on 4 vCPUs (AMD EPYC, Intel Xeon).", "r²SCAN relaxation, 127 runs (162 atoms): 122 to 1,111 s each on 16 vCPUs (AMD EPYC, Intel Xeon).", "HSE06 single point, 4 runs (162 atoms): 418 to 564 s each on 16 vCPUs (AMD EPYC)."]}